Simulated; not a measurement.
{"property": "capture of carriers at a defect's level", "host": "monoclinic HfO₂", "formula": "HfO2", "space_group": "P2_1/c", "defect": "Mg on a site of Hf next to Ti on a site of Hf", "symbol": "Mg_Hf–Ti_Hf", "level": "(-1/-2)", "series": ["Capture at the levels of Mg_Hf–Ti_Hf in monoclinic HfO₂", "Capture at the (-1/-2) level of Mg_Hf in monoclinic HfO₂, alone and with a neighbouring defect", "Capture at the (-1/-2) level of Ti_Hf in monoclinic HfO₂, alone and with a neighbouring defect"], "method": "Every value is calculated by DFT, and not measured, in our plane-wave PAW DFT code. Each is under its method's name: the screened hybrid HSE06; DD-r²SCAN, which is r²SCAN with a share of 1/ε∞ = 0.22 of unscreened exact exchange; the middle-range hybrid HISS; or plain r²SCAN, whose gap is too narrow. The cell has 144 sites, on r²SCAN's lattice, with one mean-value k-point and smooth cutoffs centred on 510 eV (HSE06 and HISS) and 540 eV (DD-r²SCAN and r²SCAN). Each charge's start came from a search of many sites, shapes and spins in r²SCAN and HSE06, on an earlier build. HSE06 relaxed those starts. To find two states that a downhill path joins, one charge's structure is then given the other charge and relaxed. Each method relaxed both states at those spins, and followed each along the line through the minima, with closed shells kept unpolarised. Lower electronic states were searched for at both minima's structures, and not at the other points. The points take a looser SCF tolerance than the default, which moved a test's energy by under 0.2 meV. Where the carrier leaves its orbital on the defect, the difference of the two curves is extended as a straight line. Levels have Kumagai and Oba's correction (Phys. Rev. B 89, 195205), and count from that method's own band edges. The ions beyond the cell are added, as a second vibration that a point charge displaces, to the relaxation energies, Huang–Rhys factors, light, barriers and cross-sections. Cross-sections follow Alkauskas, Yan and Van de Walle (Phys. Rev. B 90, 075202), on each method's anharmonic curves. All take HSE06's electron–phonon coupling with the bands within 26 meV of the edge, uncorrected for the cell's charge, and a point charge's Sommerfeld factor at HSE06's harmonic mean mass. That analysis is by our own code. There is no spin–orbit coupling, dispersion term, vibrational entropy or narrowing of the gap by vibrations.", "lab_check": {"result": "This kind missed most of the marks that were set before it was compared with measurements. Only its levels passed. The figures are HSE06's, mostly for Si, Ge and GaN, and no gate oxide or silicon nitride was checked.", "levels": "Passed in HSE06 and DD-r²SCAN, and missed in the other two. 55 of 57 were found, and missed by 0.13 eV on average (10% of the gap), and by up to 0.67. DD-r²SCAN's missed by 0.13, HISS's by 0.18 and r²SCAN's by 0.28. Differences within a host missed by 0.14 eV, which is 90% of their mean size, though those over 0.2 eV had the right sign in 93% of pairs. The only three in oxides (Ga₂O₃ and ZnO) were all about 0.4 eV too shallow (34 to 71% of their depth). HSE06's gaps of GaN and AlN are 8% too narrow, and the other hybrids' 5 to 16% too wide. Oxides' gaps may be further off.", "relaxation_energies": "Missed. 20 were too large by 0.17 eV on average (53% of the measured mean), as an offset and not a factor, and the other hybrids' were larger still. In GaN about 0.07 eV of that comes from how the measured ones are defined. Changes within a host were good to 28%, and those over 0.1 eV had the right sign in 96% of pairs. Ten phonon energies were 37% too low, largely as they leave out the ions beyond the cell.", "light": "Missed. All 16 energies were too low, by 0.45 eV on average (17%; DD-r²SCAN's missed by 12% and HISS's by 11%) and by up to 1.3 in ZnO, though changes over 0.2 eV within a host all had the right sign. Ten widths in GaN were within 11% on average, but their order was unreliable.", "cross_sections": "Missed badly. 30 of 44 got a value. The 16 that release under three times their relaxation energy were off by a median factor of 10, and by up to 10⁵. The other 14 were off by a median factor of about 6,000, and by up to 10¹⁰ or more, nearly all too low, as were all 7 at attractive centres.", "barriers": "Missed. The cross-sections' own had a value for only 11, which missed by 0.02 eV on average, or as much as their size. Of the 16 classical barriers on the curves, 8 were under 0.1 eV, and the rest were 0.12 to 2.3 eV. So a high barrier or a small cross-section here doesn't show that the real capture is slow."}, "known_error": "A random sample, of 69 levels of 25 defects, was repeated in HSE06 in a cell about twice as large, at one k-point. In gaps over 2 eV the levels moved by 0.3% of the gap on average, the relaxation energies by 1.5% of their mean and the barriers by 5% of theirs. In narrower gaps those were 1.3%, 7% and 27%, the last mostly in a few cases. Cross-sections typically moved under twofold, but at worst by over 10⁵ (in Ge). By the later, fuller set of those repeats, about one in nine distances between the minima, and one in seven Huang–Rhys factors, moved by 10% or more. Searching 26 crossings in all coordinates changed their barriers by about 20% of their mean, and lowered 5 by over 0.1 eV. In a small cell, VASP's HSE06 repeated 172 sums of the two relaxation energies to 0.3% of their mean in the wider gaps, and to 0.5% in the narrower. In one more it ended in another electronic state, and was 55% higher. A barrier that rests on an extended curve is rough. Searching 61 defects again, with three times the random moves, found a lower state at 7 of their 183 stable charges (4%).", "definitions": "Q is the mass-weighted distance along the straight line from the higher charge's minimum (x = 0) to the lower's (x = 1). A charge's relaxation energy is its energy at the other's structure above its own minimum. Its phonon energy is from the cell's curvature along Q about that minimum, and its Huang–Rhys factor counts the phonons in its relaxation. A barrier on the curves is the least classical energy at which the two states meet, with the carrier at its band's edge. Tunnelling or a crossing off the line can make a real activation energy far lower, and a repulsive centre's field adds to it. Marcus's is (released − λ)²/4λ, for the mean relaxation energy λ, where the two are within twofold. A capture is inverted if it releases more than the final charge's relaxation energy. Light's energies are vertical ones, between the level and that band's edge. They're given where they lie in the gap and both charges keep the carrier on the defect, and don't show that it glows. A width is at half height, for a Gaussian. It takes one vibration along the line for all those in the cell, and so is narrower than they would give wherever soft and stiff ones both take part. A cross-section is for direct capture by many phonons alone, into one final structure, and is the coefficient over √(3kT/m), with the density-of-states mass. It leaves out capture through excited or hydrogen-like states, other vibrations, Auger capture and light, so a real one can be far larger. The carrier is taken to be in its band, though many oxides trap holes by themselves. A host's atom between the sites, with an empty site beside it, has sometimes just swung aside by about 1 Å, with its bonds whole. A small v is a vacancy.", "notes_with_values_in_HSE06_unless_they_name_another_method": ["In this host HSE06 traps a hole with no defect, about 0.11 eV from its band's edge. So a defect binds one only by as much as its level is deeper than that.", "Some of these results are doubtful; see the notes after them."], "band_gap_eV": {"HSE06": 5.72, "DD-r²SCAN": 6.58, "HISS": 6.58, "r²SCAN": 4.59}, "level_above_valence_band_eV": {"HSE06": 1.03, "DD-r²SCAN": 1.54, "HISS": 1.61, "r²SCAN": 0.36}, "distance_between_the_minima_u½Å": {"HSE06": 3.18, "DD-r²SCAN": 3.28, "HISS": 3.31, "r²SCAN": 2.64}, "longest_move_of_an_atom_Å": {"HSE06": 0.16, "DD-r²SCAN": 0.17, "HISS": 0.18, "r²SCAN": 0.15}, "part_of_each_relaxation_energy_from_ions_beyond_the_cell_eV": 0.28, "states": [{"charge": -1, "net_spin_μB": 1, "structure_in_HSE06": "One Mg lies on a 7-fold site of Hf, with 7 O at 2.09 to 2.55 Å. One Ti lies on a 7-fold site of Hf, with 7 O at 1.77 to 2.40 Å. Those two atoms are 3.67 Å apart.", "relaxation_is_a_rough_one_from_an_extended_curve_in": "HSE06, DD-r²SCAN and r²SCAN", "relaxation_energy_eV": {"HSE06": 1.1, "DD-r²SCAN": 1.33, "HISS": 1.47, "r²SCAN": 0.83}, "phonon_energy_meV": {"HSE06": 28, "DD-r²SCAN": 29, "HISS": 30, "r²SCAN": 22}, "Huang_Rhys_factor": {"HSE06": 32.0, "DD-r²SCAN": 39.0, "HISS": 42.0, "r²SCAN": 28.0}}, {"charge": -2, "net_spin_μB": 0, "structure_in_HSE06": "One Mg lies on a 7-fold site of Hf, with 7 O at 2.07 to 2.49 Å. One Ti lies on a 7-fold site of Hf, with 7 O at 1.77 to 2.39 Å. Those two atoms are 3.70 Å apart.", "relaxation_energy_eV": {"HSE06": 1.42, "DD-r²SCAN": 1.5, "HISS": 1.57, "r²SCAN": 1.06}, "phonon_energy_meV": {"HSE06": 32, "DD-r²SCAN": 32, "HISS": 33, "r²SCAN": 31}, "Huang_Rhys_factor": {"HSE06": 39.0, "DD-r²SCAN": 41.0, "HISS": 42.0, "r²SCAN": 28.0}}], "electron_capture": {"reaction": "Mg_Hf–Ti_Hf(-1) + e⁻ → Mg_Hf–Ti_Hf(-2)", "centre": "repulsive", "energy_released_eV": {"HSE06": 4.69, "DD-r²SCAN": 5.04, "HISS": 4.96, "r²SCAN": 4.22}, "Marcus's_barrier_eV": {"HSE06": 2.34, "DD-r²SCAN": 2.32, "HISS": 1.95, "r²SCAN": "over 2.5"}, "emitted_light_eV": {"HSE06": 3.27, "DD-r²SCAN": 3.54, "HISS": 3.39, "r²SCAN": 3.16}, "its_width_at_0_K_eV": {"HSE06": 0.57, "DD-r²SCAN": 0.57, "HISS": 0.58, "r²SCAN": 0.56}, "absorbed_light_that_frees_the_carrier_eV": {"HISS": 6.43}, "doubts_on_the_cross_section": "In HSE06 the capture releases over three times its relaxation energy, where one vibration gives far too little, and other routes usually take over. The coupling along the line is very weak, as it is where symmetry forbids it, so other vibrations, or a band just past the edge, may carry the capture.", "direct_multiphonon_cross_section_at_300_K_cm²": {"HSE06": "under 1e-24", "DD-r²SCAN": "under 1e-24", "HISS": "under 1e-24", "r²SCAN": "under 1e-24"}, "in_HSE06": {"coupling_eV_per_u½Å": 0.0004, "coupling_taken_at": "Mg_Hf–Ti_Hf(-1)", "Sommerfeld_factor_at_300_K": 0.009}}, "hole_capture": {"reaction": "Mg_Hf–Ti_Hf(-2) + h⁺ → Mg_Hf–Ti_Hf(-1)", "centre": "attractive", "energy_released_eV": {"HSE06": 1.03, "DD-r²SCAN": 1.54, "HISS": 1.61, "r²SCAN": 0.36}, "barrier_rests_on_an_extended_curve_in": "HSE06, DD-r²SCAN, HISS and r²SCAN", "barrier_on_the_curves_eV": {"HSE06": 0.0, "DD-r²SCAN": 0.01, "HISS": 0.0, "r²SCAN": 0.07}, "Marcus's_barrier_eV": {"HSE06": 0.01, "DD-r²SCAN": 0.0, "HISS": 0.0, "r²SCAN": 0.09}, "emitted_light_eV": {"HISS": 0.15}, "absorbed_light_that_frees_the_carrier_eV": {"HSE06": 2.45, "DD-r²SCAN": 3.04, "HISS": 3.18, "r²SCAN": 1.43}, "doubts_on_the_cross_section": "A value over 1.4e-14 cm² passes what s-wave scattering allows at 300 K, so it only shows that the capture is very fast.", "direct_multiphonon_cross_section_at_300_K_cm²": {"HSE06": 3.1e-12, "DD-r²SCAN": 2.4e-12, "HISS": 2.8e-12, "r²SCAN": 1.8e-13}, "its_range_among_the_hybrids_in_decades": 0.1, "in_HSE06": {"coupling_eV_per_u½Å": 0.051, "coupling_taken_at": "Mg_Hf–Ti_Hf(-1)", "Sommerfeld_factor_at_300_K": 30.0, "coefficient_at_300_K_cm³_per_s": 2e-05, "cross_section_cm²": {"150 K": 7.1e-12, "450 K": 1.8e-12}, "its_activation_energy_near_300_K_eV": -0.03}}, "agreement_between_methods": {"the_level_lies": {"in the gap's lower half": "HSE06, DD-r²SCAN, HISS and r²SCAN"}, "the_lower_barrier_on_the_curves_is": {"the hole's": "HSE06, DD-r²SCAN, HISS and r²SCAN"}, "the_electron's_capture_is": {"inverted": "HSE06, DD-r²SCAN, HISS and r²SCAN"}, "the_hole's_capture_is": {"not inverted": "HSE06 and r²SCAN", "inverted": "DD-r²SCAN and HISS"}, "range_of_λ_among_the_hybrids_as_percent_of_its_mean": 19}, "atoms_in_HSE06": {"orbital_that_takes_the_carrier": "By Löwdin's projections at x = 0.5 and one k-point, which can make like atoms differ, it has 65% on O9 (mostly p), 7% on O13 (mostly p) and 6% on O4 (mostly p), and 4% on the half of the atoms that is furthest from the defect.", "bonds_and_near_distances_that_change_most_Å_from_-1_to_-2": ["Hf2–O9 2.173 → 1.992", "Hf1–O9 2.232 → 2.067", "O7–Mg1 2.126 → 2.262", "Hf2–O15 2.198 → 2.315", "Hf2–O16 2.093 → 2.208", "O9–Mg1 2.158 → 2.067"], "columns": "atom | place at x = 0, in Å from the defect's middle | move to x = 1, in Å | moments at x = 0 and 1, in μB | Bader charges likewise", "nearest_atoms": ["Mg1 | -1.38 1.17 0.28 | 0.06 0.13 -0.05 | 0.01 0.00 | 1.77 1.77", "Ti1 | 1.38 -1.17 -0.28 | 0.01 0.02 0.01 | 0.00 0.00 | 2.40 2.40", "O1 | 0.42 0.13 0.45 | 0.01 0.02 -0.01 | 0.01 0.00 | -1.25 -1.25", "O2 | -0.15 -2.30 -0.54 | 0.01 0.01 0.01 | 0.00 0.00 | -1.30 -1.31", "O3 | 0.78 -0.59 -2.09 | 0.01 0.00 0.00 | 0.00 0.00 | -1.31 -1.32", "O4 | -0.58 2.06 1.99 | -0.03 -0.05 0.09 | 0.04 0.00 | -1.38 -1.39", "O5 | -2.07 -0.12 -1.25 | 0.01 0.01 -0.01 | 0.00 0.00 | -1.44 -1.44", "O6 | 2.12 -2.60 1.09 | 0.00 -0.01 0.00 | 0.00 0.00 | -1.39 -1.39", "O7 | -2.52 -0.23 1.40 | 0.01 0.00 -0.01 | 0.00 0.00 | -1.43 -1.42", "O8 | 3.01 -0.14 -1.19 | 0.00 -0.01 0.00 | 0.00 0.00 | -1.39 -1.39", "O9 | -0.15 2.72 -0.59 | -0.07 0.14 0.02 | 0.79 0.00 | -0.86 -1.40", "O10 | -3.00 2.48 1.18 | 0.00 0.02 0.01 | 0.00 0.00 | -1.44 -1.44", "O11 | 2.60 -2.80 -1.48 | 0.01 -0.01 0.00 | 0.00 0.00 | -1.39 -1.39", "O12 | 2.70 -0.12 1.43 | 0.00 -0.01 -0.01 | 0.00 0.00 | -1.39 -1.39", "Hf1 | -1.02 3.55 -2.47 | 0.05 -0.06 0.08 | 0.00 0.00 | 2.76 2.76", "Hf2 | 1.58 3.99 -0.26 | -0.14 -0.07 -0.02 | 0.01 0.00 | 2.75 2.75", "O14 | 0.30 5.38 0.48 | 0.04 0.10 -0.02 | 0.02 0.00 | -1.36 -1.37", "O15 | 2.64 5.01 1.37 | -0.01 -0.01 0.01 | 0.00 0.00 | -1.41 -1.41", "O16 | 3.07 5.08 -1.23 | -0.02 -0.01 -0.01 | 0.00 0.00 | -1.41 -1.42"]}, "curves_in_HSE06": {"columns": "x | Q in u½Å | the cell's energy in eV above its own minimum, of Mg_Hf–Ti_Hf(-1) | of Mg_Hf–Ti_Hf(-2). Brackets mark a point that the curve leaves out, as one charge's electrons are changing their state there or before it, and a dash one that wasn't obtained.", "points": ["-1.61 | -5.14 | 2.601 | 6.905", "-1.18 | -3.77 | 1.400 | 4.961", "-0.78 | -2.47 | 0.601 | 3.378", "-0.38 | -1.22 | 0.146 | 2.111", "0.00 | 0.00 | 0.000 | 1.138", "0.25 | 0.80 | 0.061 | 0.655", "0.50 | 1.59 | 0.234 | 0.298", "0.75 | 2.39 | 0.482 | 0.076", "1.00 | 3.18 | (0.673) | 0.000", "1.34 | 4.27 | (0.853) | 0.150", "1.68 | 5.34 | (1.299) | 0.613", "2.01 | 6.40 | – | 1.414", "2.35 | 7.48 | – | 2.615"]}, "host_crystal": {"primitive_cell_Å": ["5.1136 0.0000 -0.0068", "0.0000 5.1816 0.0000", "-0.8647 0.0000 5.2237"], "supercell_matrix": [[-1, 2, -1], [1, 2, 1], [2, -1, -1]], "nearest_image_Å": 12.4, "means_over_directions_in_r²SCAN": {"optical_permittivity": 4.55, "static_permittivity": 17.6, "mean_longitudinal_optical_phonon_meV": 83}, "masses_of_one_band_and_valley_in_HSE06": {"electron": {"density_of_states": 1.6, "harmonic_mean": 1.3}, "hole": {"density_of_states": 3.1, "harmonic_mean": 2.7}}}, "notes_on_the_results": {"notes_with_values_in_HSE06_unless_they_name_another_method": ["Mg_Hf–Ti_Hf(-1) is never the lowest charge (a negative U), by at least 0.36 eV: 0 and -2 are equal at 1.40 eV from the valence band's edge.", "In HISS the carrier changes its orbital on the defect between the minima. The curves keep to one orbital, so barriers beyond that change are less sure."]}, "run_times": ["HSE06 relaxation and search for lower electronic states in our DFT code, 3 runs (144 atoms): 32 to 47 s each on one H100.", "HSE06 in our DFT code: both charges' relaxations, the points of both curves, and the searches for lower electronic states (144 atoms): 254 s on one H100.", "HSE06 relaxation of the perfect supercell, and band edges in the primitive cell, in our DFT code (144 atoms): 19 s on one H200.", "HSE06 electron–phonon couplings with the band edges in our DFT code (144 atoms): 171 s on one H100.", "DD-r²SCAN in our DFT code: both charges' relaxations, the points of both curves, and the searches for lower electronic states (144 atoms): 302 s on one H100.", "DD-r²SCAN relaxation of the perfect supercell, and band edges in the primitive cell, in our DFT code (144 atoms): 17 s on one H200.", "HISS in our DFT code: both charges' relaxations, the points of both curves, and the searches for lower electronic states (144 atoms): 298 s on one H100.", "HISS relaxation of the perfect supercell, and band edges in the primitive cell, in our DFT code (144 atoms): 49 s on one H200.", "r²SCAN in our DFT code: both charges' relaxations, the points of both curves, and the searches for lower electronic states (144 atoms): 1,087 s on 32 vCPUs (Intel Xeon 6975P-C).", "r²SCAN relaxation of the perfect supercell, and band edges in the primitive cell, in our DFT code (144 atoms): 20 s on 32 vCPUs (AMD EPYC)."]}